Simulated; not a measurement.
{"formula": "Rb2Mn3S4", "space_group": "Ibam", "property": "Bader charges", "method": {"name": "r²SCAN+rVV10, with Bader's analysis of the density", "program": "our DFT code", "known_error": "In our tests on over 100 crystals, our DFT code's and VASP's mean charges of an element differed by 0.01 e in the median, and by about 0.3 e at most, in perchlorates, where our DFT code's match a calculation with all the electrons."}, "notes": ["A Bader charge is not an oxidation state: in a salt it's usually smaller, and in an alloy it also counts how the atoms share the space.", "Our own script averages the atoms' charges, and gives any maximum of the density on a bond between two like atoms of a non-metal or metalloid to those atoms.", "The remaining notes are on the crystal's structure and ground state.", "Without a U, the gap in r²SCAN+rVV10 of a compound with moments on an open d shell can be several times too narrow.", "r²SCAN+rVV10 can choose the wrong magnetic order, or give one to a crystal that really has none."], "caution": "The crystal's structure or ground state is in some doubt; see the notes after the results.", "values": {"mean_charges_e": {"Rb": 0.82, "Mn": 1.12, "S": -1.25}, "mean_basin_volumes_Å3": {"Rb": 26.5, "Mn": 13.2, "S": 30.9}}, "structure": {"cell": {"a": 5.724, "b": 11.17, "c": 13.526}, "sites": [["Rb", "8j", 0.2331, 0.3797, 0], ["Mn", "4a", 0, 0, 0.25], ["Mn", "8g", 0, 0.2626, 0.25], ["S", "16k", 0.2268, 0.1325, 0.1485]], "relaxed_in": "r²SCAN+rVV10", "starting_structure": "a calculated one from the Materials Project"}, "ground_state": {"method": "r²SCAN+rVV10", "program": "our DFT code", "energy_above_hull_meV_per_atom": 0, "magnetic_order": "antiferromagnetic"}, "notes_on_the_results": {"notes": ["The remaining notes are on the crystal's structure and ground state.", "Only estimates put some other structures of this formula higher, so one may still be lower. They rest partly on a stored DFT result in our DFT code's r²SCAN, shifted by a fit to the scale of our DFT code's r²SCAN+rVV10, and partly on a structure that a learned potential relaxed, and DFT didn't."]}, "run_times": {"this_property": ["Our DFT code, r²SCAN+rVV10 single point with Bader charges (18 atoms, 135 k-points, spin-polarised): 60 s on 16 vCPUs (AMD EPYC)."]}}